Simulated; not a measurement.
{"reaction": "LaEtCl2 → LaCl2 + Et", "what": "Loss of Et from dichloro(ethyl)lanthanum as a radical, in the gas", "ligands": {"Et": "ethyl"}, "about": "Each species is calculated as one uncharged molecule in vacuum, in its lowest form found, whatever its form in a real solid, liquid or vapour. Molecules are chosen to fill series, and some have never been made.", "series": ["Loss of Et from MEtCl2 as a radical, in the gas", "Loss of X from LaCl2X as a radical, in the gas", "Loss of Et from LaEtZ2 as a radical, in the gas"], "method": {"program": "The DFT code, in Gaussian basis sets, with all electrons and scalar relativity (X2C).", "structures": "Shapes, conformers and spins were searched with the learned potential OrbMol-v2. The lowest few of each spin were then relaxed in PBE0-D3(BJ), which also gave the harmonic vibrations. That used x2c-TZVPPall on C and H, and the energies' basis on other atoms.", "energies": "Single points on those structures, each with a search for lower electronic states, in x2c-TZVPPall (quadruple zeta from K on) with added diffuse functions, and with no counterpoise correction. Open shells are unrestricted, and so is a singlet where that lowers it. Each species has the spin that is lowest in ωB97M-V, which is the main method. ωB97M(2) is a double hybrid. Its second-order term can fail badly for a partly filled d shell, above all in the first row.", "CCSD(T)": "On restricted Hartree–Fock orbitals, in x2c-TZVPPall, plus MP2's change on going to x2c-QZVPPall with added diffuse functions. Hf to Hg instead have cc-pwCVTZ-PP and cc-pwCVQZ-PP, with core potentials. The valence is correlated, with any shells just under it, and the rest is frozen. It isn't extrapolated to a complete basis.", "thermal_terms": "An ideal gas at 1 bar, of rigid rotors with PBE0-D3(BJ)'s unscaled harmonic vibrations. The entropy of modes under about 100 cm⁻¹ is damped by Grimme's formula. Only one conformer counts, so entropies and free energies of floppy molecules are rough. All the methods share these terms, and the spin–orbit shift.", "charges_and_bond_orders": "Intrinsic charges and spin populations come from the DFT code's own form of intrinsic atomic orbitals, and bond orders are Wiberg–Mayer indices in similar orbitals.", "spin_orbit_coupling": "Its shift is that of self-consistent two-component PBE0, in a triple-zeta basis with spin–orbit core potentials on heavy atoms. A light degenerate radical has its first-order lowering instead, and a free F, Cl or Br atom has its hydride's shift plus that lowering (an atom's from the DFT code's built-in PBE atom)."}, "check_against_measurements": "This reaction counts as unchecked, as the check had too few cases like it. On 30 measured transition metals' bond enthalpies (nearly all to F, Cl or methyl, and none of them to Zr or Hf), ωB97M-V is off by a mean of 18 kJ/mol (4.8%), and passes the marks that were set beforehand.", "check_of_the_search": "Of 139 random reactions that were searched again, with 2.5 times the effort and other random starts, 0 of 263 species and 2 of 32 saddles came out over 4 kJ/mol lower. The largest fall in a barrier was 41 kJ/mol (13%). The reaction enthalpies moved by a mean of 0.1 kJ/mol (0.04%). That leaves out 1 whose repeat hadn't ended.", "products_less_reactants": {"enthalpy_at_298_K_kJ_per_mol": {"ωB97M-V": 279.2, "PBE0-D3(BJ)": 263.6, "r²SCAN-D4": 251.4, "ωB97M(2)": 269.4, "CCSD(T)": 267.8}, "agreement": "The 5 values agree on its sign. They span 28 kJ/mol, or 10% of ωB97M-V's.", "its_parts_kJ_per_mol": {"ωB97M-V electronic energy": 285.3, "spin–orbit shift": 0.0, "PBE0-D3(BJ) zero-point energy": -7.4, "heating to 298 K": 1.3}, "PBE0-D3(BJ)_entropy_at_298_K_J_per_mol_K": 172, "ωB97M-V_Gibbs_energy_at_1_bar_kJ_per_mol": {"298 K": 228, "500 K": 191, "700 K": 155}, "D3(BJ)_dispersion's_part_of_PBE0's_value_kJ_per_mol": 7.1}, "the_broken_bond_in_PBE0-D3(BJ)": {"ligand": "Et", "distances_Å": {"La–C": 2.411}, "bond_order": 0.85, "relaxed_force_constant_N_per_m": 138, "ligand's_intrinsic_charge_e": -0.28, "ligand's_Bader_charge_e": -0.52, "electronic_energy_to_part_the_unrelaxed_fragments_kJ_per_mol": 304, "their_relaxation_afterwards_kJ_per_mol": {"the rest": -4, "the ligand": -32}}, "ceilings_on_the_rate": {"method": "A rough ceiling, as no path was searched: the equilibrium constant, times the rate at which the two products would rejoin if every collision of hard spheres 5 Å across did so, and at most kT/h. A barrier to rejoining, a change of spin or the need to line up makes the real rate lower, perhaps by powers of ten. It's the forward rate alone, in the high-pressure limit, so a small molecule at a reactor's pressure can be far slower, and a surface far faster. The rates aren't checked against measurements, and an error of 10 kJ/mol changes one 8-fold at 300 °C. The methods share their entropies, whose error can be tenfold too, and isn't in the spread.", "200 °C": {"log10_of_the_rate_per_s": {"ωB97M-V": -11.8, "PBE0-D3(BJ)": -10.1, "r²SCAN-D4": -8.7, "ωB97M(2)": -10.7, "CCSD(T)": -10.5}, "spread_across_methods_in_powers_of_ten": 3.1, "in_ωB97M-V": {"set_by": "the products' parting", "ΔH_kJ_per_mol": 278, "log10_of_the_prefactor_of_exp(−ΔH/RT)_per_s": 18.9}}, "300 °C": {"log10_of_the_rate_per_s": {"ωB97M-V": -6.4, "PBE0-D3(BJ)": -5.0, "r²SCAN-D4": -3.8, "ωB97M(2)": -5.5, "CCSD(T)": -5.3}, "spread_across_methods_in_powers_of_ten": 2.5, "in_ωB97M-V": {"set_by": "the products' parting", "ΔH_kJ_per_mol": 276, "log10_of_the_prefactor_of_exp(−ΔH/RT)_per_s": 18.8}}, "400 °C": {"log10_of_the_rate_per_s": {"ωB97M-V": -2.6, "PBE0-D3(BJ)": -1.4, "r²SCAN-D4": -0.4, "ωB97M(2)": -1.8, "CCSD(T)": -1.7}, "spread_across_methods_in_powers_of_ten": 2.2, "in_ωB97M-V": {"set_by": "the products' parting", "ΔH_kJ_per_mol": 275, "log10_of_the_prefactor_of_exp(−ΔH/RT)_per_s": 18.7}}}, "species": [{"species": "LaEtCl2", "name": "dichloro(ethyl)lanthanum", "formula": "C2H5Cl2La", "spin": "singlet", "starts_relaxed": {"by the learned potential": 24, "by DFT, until clearly higher": 2}, "in_PBE0-D3(BJ)": {"bonds_to_the_centre": [{"ligand": "Et", "count": 1, "distances_Å": {"La–C": 2.411}, "bond_order": 0.85, "relaxed_force_constant_N_per_m": 138, "ligand's_intrinsic_charge_e": -0.28}, {"ligand": "Cl", "count": 2, "distances_Å": {"La–Cl": 2.602}, "bond_order": 0.96, "relaxed_force_constant_N_per_m": 148, "ligand's_intrinsic_charge_e": -0.43}], "angles_degrees": {"C–La–Cl": [112], "Cl–La–Cl": [124]}, "centre's_charge_e": {"intrinsic": 1.15, "Bader": 1.98}, "dipole_moment_D": 4.41, "highest_filled_level_eV": -6.67, "orbital_gap_eV": 4.7, "zero_point_energy_kJ_per_mol": 167.4, "entropy_at_298_K_J_per_mol_K": 401, "strongest_harmonic_infrared_bands_[cm⁻¹,km/mol]": [[307, 195], [416, 28], [431, 51], [843, 34], [2596, 162]], "atoms_Å": "La 0.000 0.000 0.000; C -1.458 -1.234 -2.135; C -0.102 -0.602 -2.332; H -2.259 -0.766 -2.707; H -1.482 -2.307 -2.324; H -1.850 -1.164 -1.068; H -0.125 0.248 -3.015; H 0.656 -1.315 -2.658; Cl 1.688 -1.472 1.324; Cl -0.307 2.558 0.361"}}, {"species": "LaCl2", "name": "lanthanum dichloride", "formula": "Cl2La", "spin": "doublet", "⟨S²⟩_in_ωB97M-V": 0.751, "starts_relaxed": {"by the learned potential": 8, "by DFT, until clearly higher": 3}, "in_PBE0-D3(BJ)": {"bonds_to_the_centre": [{"ligand": "Cl", "count": 2, "distances_Å": {"La–Cl": 2.543}, "bond_order": 1.11, "relaxed_force_constant_N_per_m": 169, "ligand's_intrinsic_charge_e": -0.36}], "angles_degrees": {"Cl–La–Cl": [116]}, "centre's_charge_e": {"intrinsic": 0.72, "Bader": 1.41}, "centre's_intrinsic_spin_population": 1.02, "dipole_moment_D": 4.86, "highest_filled_level_eV": -4.35, "orbital_gap_eV": 2.19, "zero_point_energy_kJ_per_mol": 4.2, "entropy_at_298_K_J_per_mol_K": 317, "strongest_harmonic_infrared_bands_[cm⁻¹,km/mol]": [[323, 160]], "atoms_Å": "La 0.000 0.000 0.000; Cl -2.368 -0.686 0.623; Cl 1.252 -1.591 -1.539"}}, {"species": "Et", "name": "ethyl radical", "formula": "C2H5", "smiles": "[CH2]C", "spin": "doublet", "⟨S²⟩_in_ωB97M-V": 0.753}], "run_times": ["search over shapes, conformers and spins, with the learned potential OrbMol-v2, 3 runs (3 to 10 atoms): 11 to 53 s each on 4 vCPUs (AMD EPYC, Intel Xeon).", "PBE0-D3(BJ) relaxations and vibrations, in the DFT code (10 atoms): 213 s on 8 vCPUs (AMD EPYC).", "single points in four functionals, with PBE0's charges and bond orders, in the DFT code (10 atoms): 88 s on 8 vCPUs (AMD EPYC).", "PBE0-D3(BJ) relaxations and vibrations, in the DFT code, 2 runs (3 to 7 atoms): 20 to 355 s each on 4 vCPUs (AMD EPYC).", "single points in four functionals, with PBE0's charges and bond orders, in the DFT code, 2 runs (3 to 7 atoms): 19 to 116 s each on 4 vCPUs (AMD EPYC).", "PBE0 single points without and with spin–orbit coupling, in the DFT code, 3 runs (3 to 10 atoms): 6 to 23 s each on 4 vCPUs (AMD EPYC).", "CCSD(T) in a triple-zeta basis, and MP2 in a quadruple-zeta one, in the DFT code (10 atoms): 99 s on 16 vCPUs (AMD EPYC).", "CCSD(T) in a triple-zeta basis, and MP2 in a quadruple-zeta one, in the DFT code (3 atoms): 99 s on 8 vCPUs (AMD EPYC).", "CCSD(T) in a triple-zeta basis, and MP2 in a quadruple-zeta one, in the DFT code (7 atoms): 9 s on 4 vCPUs (AMD EPYC).", "PBE0-D3(BJ) single points of the two unrelaxed fragments, in the DFT code (3 atoms): 24 s on 4 vCPUs (AMD EPYC)."]}